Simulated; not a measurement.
{"formula": "Y2MgS4", "space_group": "Cmc2_1", "property": "Bader charges", "method": {"name": "r²SCAN, with Bader's analysis of the density", "program": "our DFT code", "known_error": "In our tests on over 100 crystals, our DFT code's and VASP's mean charges of an element differed by 0.01 e in the median, and by about 0.3 e at most, in perchlorates, where our DFT code's match a calculation with all the electrons."}, "notes": ["Sites are numbered by element in the order of the structure's list, and are given only where an element's atoms differ by 0.05 e or more.", "A Bader charge is not an oxidation state: in a salt it's usually smaller, and in an alloy it also counts how the atoms share the space.", "Our own script averages the atoms' charges, and gives any maximum of the density on a bond between two like atoms of a non-metal or metalloid to those atoms.", "The remaining notes are on the crystal's structure and ground state.", "The gap in r²SCAN is typically 20 to 30% too narrow, by our tests."], "caution": "The crystal's structure or ground state is in some doubt; see the notes after the results.", "values": {"mean_charges_e": {"Y": 2.04, "Mg": 1.71, "S": -1.45}, "charges_of_unlike_sites_e": {"S1": -1.47, "S2": -1.48, "S3": -1.44, "S4": -1.41}, "mean_basin_volumes_Å3": {"Y": 14.5, "Mg": 5.8, "S": 29.3}}, "structure": {"cell": {"a": 3.784, "b": 12.481, "c": 12.851}, "sites": [["Y", "4a", 0, 0.1184, 0], ["Y", "4a", 0, 0.3612, 0.2028], ["Mg", "4a", 0, 0.3751, 0.8394], ["S", "4a", 0, 0.013, 0.7903], ["S", "4a", 0, 0.2604, 0.3896], ["S", "4a", 0, 0.2901, 0.6504], ["S", "4a", 0, 0.4633, 0.0177]], "relaxed_in": "r²SCAN", "starting_structure": "a calculated one from the Materials Project"}, "ground_state": {"method": "r²SCAN", "program": "our DFT code", "energy_above_hull_meV_per_atom": 20, "magnetic_order": "none"}, "notes_on_the_results": {"notes": ["The remaining notes are on the crystal's structure and ground state.", "Another structure of this formula, one from the Materials Project in space group Fd-3m, lies 9 meV per atom below the crystal."]}, "run_times": {"this_property": ["Our DFT code, r²SCAN single point with Bader charges (14 atoms, 180 k-points): 32 s on 4 vCPUs (AMD EPYC)."]}}